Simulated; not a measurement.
{"formula": "Li2C2O4", "space_group": "P2_1/c", "property": "Raman spectrum", "method": {"name": "harmonic modes at Γ, from force constants, Born charges and Raman tensors by perturbation theory in r²SCAN, with Placzek's formula for a powder's areas at 532 nm and 300 K, off resonance", "program": "The DFT code, with our own scripts for the modes, their symmetries and their areas", "known_error": "In our tests on 40 insulators, half of 110 measured Raman lines were met within 1.4%, and nine in ten within 7%; the line of largest area was the one that is measured strongest in 8 of 10 crystals (whose spectra we took from memory), and no efficiency was set against a measured one."}, "notes": ["Strongest means of largest area. Widths aren't calculated, and a narrow line may stand taller.", "Only a few kinds of bond are examined in naming a mode's motion, so it may also stretch others.", "The remaining notes are on the crystal's structure and ground state.", "The gap in r²SCAN is typically 20 to 30% too narrow, by our tests."], "caution": "Some of these results are doubtful; see the notes after them.", "values": {"lines_allowed_by_symmetry": 24, "strongest_line_cm-1": 1479, "strongest_line_percent_of_area": 25, "strongest_line_efficiency_1e-9_per_cm_per_sr": 88, "total_efficiency_1e-9_per_cm_per_sr": 350, "lines": [{"frequency_cm-1": 87, "symmetry": "Ag", "area_percent_of_strongest": 19, "kinetic_energy_and_motion": "O 65%, Li 30%; turns C₂O₄ groups"}, {"frequency_cm-1": 106, "symmetry": "Bg", "area_percent_of_strongest": 61, "kinetic_energy_and_motion": "O 97%; turns C₂O₄ groups"}, {"frequency_cm-1": 139, "symmetry": "Bg", "area_percent_of_strongest": 3, "kinetic_energy_and_motion": "O 50%, Li 46%"}, {"frequency_cm-1": 142, "symmetry": "Ag", "area_percent_of_strongest": 79, "kinetic_energy_and_motion": "O 89%; turns C₂O₄ groups"}, {"frequency_cm-1": 165, "symmetry": "Ag", "area_percent_of_strongest": 53, "kinetic_energy_and_motion": "O 86%; turns C₂O₄ groups"}, {"frequency_cm-1": 199, "symmetry": "Bg", "area_percent_of_strongest": 3, "kinetic_energy_and_motion": "O 89%; turns C₂O₄ groups"}, {"frequency_cm-1": 233, "symmetry": "Ag", "area_percent_of_strongest": 10, "kinetic_energy_and_motion": "Li 63%, O 36%"}, {"frequency_cm-1": 249, "symmetry": "Bg", "area_percent_of_strongest": 1, "kinetic_energy_and_motion": "Li 53%, O 44%"}, {"frequency_cm-1": 355, "symmetry": "Ag", "area_percent_of_strongest": "<1", "kinetic_energy_and_motion": "Li 92%"}, {"frequency_cm-1": 398, "symmetry": "Ag", "area_percent_of_strongest": "<1", "kinetic_energy_and_motion": "Li 89%"}, {"frequency_cm-1": 452, "symmetry": "Bg", "area_percent_of_strongest": 2, "kinetic_energy_and_motion": "Li 93%"}, {"frequency_cm-1": 510, "symmetry": "Ag", "area_percent_of_strongest": 9, "kinetic_energy_and_motion": "O 87%; bends C₂O₄ groups"}, {"frequency_cm-1": 512, "symmetry": "Bg", "area_percent_of_strongest": 2, "kinetic_energy_and_motion": "O 90%; bends C₂O₄ groups"}, {"frequency_cm-1": 525, "symmetry": "Bg", "area_percent_of_strongest": "<1", "kinetic_energy_and_motion": "Li 96%"}, {"frequency_cm-1": 616, "symmetry": "Ag", "area_percent_of_strongest": "<1", "kinetic_energy_and_motion": "O 78%, C 15%; bends C₂O₄ groups"}, {"frequency_cm-1": 627, "symmetry": "Bg", "area_percent_of_strongest": 6, "kinetic_energy_and_motion": "O 78%, C 17%; bends C₂O₄ groups"}, {"frequency_cm-1": 870, "symmetry": "Bg", "area_percent_of_strongest": 4, "kinetic_energy_and_motion": "C 89%; bends C₂O₄ groups"}, {"frequency_cm-1": 870, "symmetry": "Ag", "area_percent_of_strongest": 6, "kinetic_energy_and_motion": "C 89%; bends C₂O₄ groups"}, {"frequency_cm-1": 911, "symmetry": "Ag", "area_percent_of_strongest": 21, "kinetic_energy_and_motion": "O 71%, C 29%; stretches C–C"}, {"frequency_cm-1": 911, "symmetry": "Bg", "area_percent_of_strongest": "<1", "kinetic_energy_and_motion": "O 70%, C 28%; stretches C–C"}, {"frequency_cm-1": 1477, "symmetry": "Bg", "area_percent_of_strongest": 1, "kinetic_energy_and_motion": "C 63%, O 37%; stretches C–O symmetrically"}, {"frequency_cm-1": 1479, "symmetry": "Ag", "area_percent_of_strongest": 100, "kinetic_energy_and_motion": "C 63%, O 37%; stretches C–O symmetrically"}, {"frequency_cm-1": 1622, "symmetry": "Ag", "area_percent_of_strongest": 5, "kinetic_energy_and_motion": "C 76%, O 24%; stretches C–O antisymmetrically"}, {"frequency_cm-1": 1659, "symmetry": "Bg", "area_percent_of_strongest": 10, "kinetic_energy_and_motion": "C 74%, O 25%; stretches C–O antisymmetrically"}], "optical_modes_by_where_symmetry_allows_them": {"Raman": "12Ag + 12Bg", "infrared": "11Au + 10Bu"}, "mean_electronic_permittivity": 2.52}, "structure": {"cell": {"a": 3.327, "b": 5.145, "c": 9.304, "beta": 104.84}, "sites": [["Li", "4e", 0.1396, 0.0226, 0.2097], ["C", "4e", 0.4037, 0.1343, 0.5096], ["O", "4e", 0.1514, 0.2252, 0.3976], ["O", "4e", 0.5126, 0.2354, 0.6368]], "relaxed_in": "r²SCAN", "starting_structure": "a calculated one from the Materials Project"}, "ground_state": {"method": "r²SCAN", "program": "dft", "energy_above_hull_meV_per_atom": 59, "magnetic_order": "none"}, "notes_on_the_results": {"notes": ["The line at 142 cm⁻¹ is 79% as strong as the strongest, so the calculation's error could make them change places.", "In the vibration at 1479 cm⁻¹, with the largest move of an atom taken as 0.1 Å, the first-order changes of length include +0.08 to +0.10 Å for C–O (1.25 to 1.26 Å long), −0.20 Å for C–C (1.55 Å long) and −0.04 to −0.01 Å for Li–O (1.94 to 2.07 Å long, and changing most at 1.94).", "For the three strongest lines, the sites with at least 15% of the kinetic energy are: C (63%), O2 (20%) and O1 (17%) in the Ag line at 1479 cm⁻¹; O2 (76%) in the Ag line at 142 cm⁻¹; O2 (59%) and O1 (38%) in the Bg line at 106 cm⁻¹. An element's sites are numbered in the structure's order.", "A separate calculation of its harmonic spectrum, by frozen waves, found no imaginary mode at its own wavevectors."]}, "run_times": {"this_property": ["r²SCAN DFPT Γ-point phonons, permittivity and Born charges with their ground state (16 atoms, 60 k-points, further k-points of its own for the field's response): 5 s on one H100 GPU.", "r²SCAN DFPT Raman tensors and χ⁽²⁾ with their ground state (16 atoms, 30 k-points, 72-point k-mesh for the density and further k-points of its own for the field's response): 44 s on 16 vCPUs (Intel Xeon).", "Together these used 12 vCPU-minutes and 5 s of an H100."]}}